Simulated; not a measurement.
{"formula": "CoFeRhSe4", "space_group": "P4_122", "property": "Bader charges", "method": {"name": "r²SCAN, with Bader's analysis of the density", "program": "our DFT code", "known_error": "In our tests on over 100 crystals, our DFT code's and VASP's mean charges of an element differed by 0.01 e in the median, and by about 0.3 e at most, in perchlorates, where our DFT code's match a calculation with all the electrons."}, "notes": ["A Bader charge is not an oxidation state: in a salt it's usually smaller, and in an alloy it also counts how the atoms share the space.", "Our own script averages the atoms' charges, and gives any maximum of the density on a bond between two like atoms of a non-metal or metalloid to those atoms.", "The remaining notes are on the crystal's structure and ground state.", "r²SCAN's large moments can open a gap in a chalcogenide or pnictide of Fe, Co or Ni that is really a metal, as FeSe is, though a real gap may also be over twice as wide.", "r²SCAN can choose the wrong magnetic order, or give one to a crystal that really has none."], "structure": {"cell": {"a": 7.232, "c": 10.228}, "sites": [["Co", "4a", 0, 0.2435, 0], ["Fe", "4c", 0.2523, 0.2523, 0.375], ["Rh", "4b", 0.5, 0.2421, 0], ["Se", "8d", 0.0175, 0.2406, 0.7654], ["Se", "8d", 0.2424, 0.4706, 0.992]], "relaxed_in": "r²SCAN", "starting_structure": "a calculated one from the Open Quantum Materials Database"}, "values": {"mean_charges_e": {"Co": 0.62, "Fe": 0.89, "Rh": 0.36, "Se": -0.47}, "mean_basin_volumes_Å3": {"Co": 10.4, "Fe": 14.8, "Rh": 15.4, "Se": 23.3}}, "ground_state": {"method": "r²SCAN", "program": "our DFT code", "energy_above_hull_meV_per_atom": 41, "magnetic_order": "antiferromagnetic"}, "run_times": {"this_property": ["Our DFT code, r²SCAN single point with Bader charges (28 atoms, 72 k-points, spin-polarised): 3.3 min on 16 vCPUs (AMD EPYC)."]}}